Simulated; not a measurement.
{"formula": "NaFe(SO4)F", "space_group": "C2/c", "property": "band gap and magnetic moments under pressure", "method": {"name": "r²SCAN+U (U = 2.5 eV on Fe), from cells of slightly less and more volume with the shape and atoms relaxed, at 0 K", "program": "dft", "known_error": "In our tests of r²SCAN on nine mostly stiff crystals without moments, the gap's dE/d ln V was on average 1.0 eV from the measured one and its dE/dP 7 meV per GPa, though a soft crystal's error per GPa can be many times that, and those tests say nothing of a magnet's slopes."}, "notes": ["The remaining notes are on the crystal's structure and ground state.", "In our tests on oxides, the gap in r²SCAN with a U missed measured ones by 0.5 eV on average, and was about as often too wide as too narrow.", "r²SCAN+U can choose the wrong magnetic order, or give one to a crystal that really has none."], "caution": "Some of these results are doubtful; see the notes after them.", "structure": {"cell": {"a": 6.648, "b": 8.714, "c": 7.199, "beta": 113.34}, "sites": [["Na", "4e", 0, 0.3389, 0.25], ["Fe", "4a", 0, 0, 0], ["S", "4e", 0, 0.6814, 0.25], ["O", "8f", 0.1107, 0.2208, 0.6495], ["O", "8f", 0.1615, 0.419, 0.9031], ["F", "4e", 0, 0.0881, 0.25]], "relaxed_in": "r²SCAN+U (U = 2.5 eV on Fe)", "starting_structure": "a calculated one from the Materials Project"}, "values": {"gap_slope_with_pressure_meV_per_GPa": 2.8, "gap_slope_with_log_volume_eV": -0.18, "least_direct_gap_slope_with_log_volume_eV": -0.25, "log_moment_slope_with_log_volume": 0.03, "hydrostatic_bulk_modulus_GPa": 62.5}, "ground_state": {"method": "r²SCAN+U", "program": "dft", "energy_above_hull_meV_per_atom": 0, "band_gap_eV": 3.67, "magnetic_order": "antiferromagnetic"}, "notes_on_the_results": {"notes": ["With 2% less and more volume (steps of 0.02 in ln V), and the shape and atoms relaxed, in the same magnetic order, the pressure changes by +1.31 and −1.19 GPa, which is a bulk modulus of 62.5 GPa. Each 1% of volume changes a by 0.43%, b by 0.17% and c by 0.44%, and the angles too.", "The r²SCAN+U gap changes by +3 meV when squeezed and by −4 meV when stretched, so dE/d ln V is −0.18 eV and dE/dP is 2.8 meV per GPa.", "The least direct gap changes by +4 meV when squeezed and by −6 meV when stretched, so its dE/d ln V is −0.25 eV and its dE/dP is 4.0 meV per GPa.", "The integral of the spin density's size, which is 0.49 μB per atom, changes by −0.07% when squeezed and by +0.07% when stretched, so d ln m/d ln V is 0.03.", "Its elastic constants didn't settle whether the structure is mechanically stable, and these results are for it with its symmetry kept.", "A slope of under 1 eV in the volume is within the method's error, so even its sign is unsure."]}, "run_times": {"this_property": ["r²SCAN+U relaxation in a fixed cell, 9 runs (32 atoms, 120 k-points, spin-polarised): from 35 s (1 step) to 2.0 min (5 steps) on 16 vCPUs, summing to 11 min.", "r²SCAN+U single point with band energies, 3 runs (32 atoms, 120 k-points, bands at 35 k-points, spin-polarised): 38 to 69 s each on 16 vCPUs (AMD EPYC), summing to 2.5 min.", "Together these used 3.6 vCPU-hours."]}}